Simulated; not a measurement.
{"formula": "P2H", "space_group": "C2/m", "property": "refractive index and optical absorption", "method": {"name": "r²SCAN+rVV10 by independent particles, moved to HSE06's gap, without excitons, local fields, phonons or spin–orbit coupling", "program": "dft", "known_error": "In our tests on 54 crystals with direct gaps over 1.2 eV, it missed the refractive index measured below the gap by 3% on average, while Abbe numbers were about a quarter too high, and absorption near the edge was often only half the measured."}, "notes": ["Local fields would lower the index and the absorption most for light polarised perpendicular to its chains.", "The onsets share the error of HSE06's gap. In our tests on 150 semiconductors to which it gave 1 to 4 eV, HSE06 missed the measured gap by 0.3 eV on average, and was up to about 1 eV too narrow in ionic ones.", "Coordinates of k are in the reciprocal axes of the conventional cell.", "The remaining notes are on the crystal's structure and ground state.", "The gap in r²SCAN+rVV10 is typically 20 to 30% too narrow, by our tests."], "values": {"refractive_index_at_long_wavelengths": 2.62, "electronic_permittivity": 6.89, "refractive_index_at_589_nm": 2.83, "refractive_index_at_589_nm_by_polarisation": {"at 10° from c": 2.46, "at 25° from a": 2.95, "along b": 3.05}, "birefringence_at_long_wavelengths": 0.519, "birefringence_at_589_nm": 0.595, "abbe_number": null, "onset_of_direct_absorption_at_1_per_μm_eV": 2.53, "onset_above_band_gap_eV": 0.2, "onset_of_direct_absorption_at_10_per_μm_eV": 3.44, "direct_absorption_at_589_nm_per_μm": 0, "efficiency_of_an_ideal_solar_cell_0.5_μm_thick_by_direct_absorption_percent": 9.8}, "structure": {"cell": {"a": 13.233, "b": 3.298, "c": 4.792, "beta": 104.53}, "sites": [["P", "4i", 0.0741, 0, 0.4316], ["P", "4i", 0.3399, 0, 0.301], ["H", "4i", 0.3919, 0, 0.074]], "relaxed_in": "r²SCAN+rVV10", "starting_structure": "a calculated one from the Alexandria database"}, "ground_state": {"method": "r²SCAN+rVV10", "program": "dft", "energy_above_hull_meV_per_atom": 12, "magnetic_order": "none"}, "notes_on_the_results": {"notes": ["Every transition is moved up by 0.58 eV, which makes the least direct gap 2.50 eV, as in HSE06. The band gap in HSE06 is 2.33 eV, and without phonons nothing is absorbed between the two.", "The transition across r²SCAN+rVV10's least direct gap, at a point near k = (0.92, 0, 0.01), is allowed: its Kane energy 2|p|²/m is 1.22 eV, as a mean over polarisations.", "Some polarisation reaches 1 per μm at 2.50 eV, and at 3.16 eV all of them do, a spread of 0.66 eV. The first polarisation lies at 10° from c and the last along b, 90° apart.", "Up to 10 eV, the mean ε₂, smoothed by 0.1 eV, has peaks of 12 at 5.0 eV, 11 at 5.8 eV and 6.9 at 8.3 eV.", "The mean index rises by 0.2193 from 656 to 486 nm, for an Abbe number of 8.4, which doesn't count, since the crystal absorbs at or near those wavelengths.", "Sunlight (AM1.5G) offers 8.5 mA/cm² above the band gap of 2.33 eV, of which a film 500 nm thick on a mirror, with no reflection at its front, absorbs 5.3 by direct transitions. With only the radiative loss of a perfect absorber with that gap, a film's efficiency would be 9.8%."]}, "run_times": {"this_property": ["HSE06 single point with band energies (6 atoms, 135 k-points, bands at 11 k-points): 7 s on 16 vCPUs (Intel Xeon 6975P-C).", "r²SCAN+rVV10 single point with independent-particle optics (6 atoms, 196 k-points, 33 bands, k·p interpolation between the k-points): 14 s on 4 vCPUs (AMD EPYC).", "r²SCAN+rVV10 single point with independent-particle optics (6 atoms, 196 k-points, 1 k-point for the optics, 10 empty bands): 8 s on 4 vCPUs (AMD EPYC).", "Together these used 3.3 vCPU-minutes."]}}